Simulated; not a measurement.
{"property": "how strain changes a hop's barrier", "host": "rutile GeO2", "formula": "GeO2", "defect": "an interstitial vanadium", "symbol": "V_i", "method": "Plane-wave PAW DFT, in a supercell of 144 sites with one k-point away from Γ, Gaussian smearing of 0.01 eV and no symmetry, at 0 K and without vibrations, dispersion or spin–orbit coupling. The starts are the lowest form and the highest saddle of the lowest path for long-range travel that a search with elastic bands had found in r²SCAN, without strain and with an older build. r²SCAN relaxed the atoms to 0.005 eV/Å without strain, and to 0.01 at each strain of the series. The saddle, to twice those forces, came from a minimum-mode search that tested its curvature and order once but not its ends, and was mostly followed by relaxations across that mode and our own Newton steps along it. HSE06 and PBEsol each moved the atoms again, without strain. Each method has its own lattice and elastic constants, and its cutoff's middle is 570 eV in r²SCAN, 510 eV in HSE06 and 510 eV in PBEsol. Each relaxed cell was searched for lower electronic states, with an open shell's net spin held. A strained one starts from the unstrained structure and magnetic order, so another form may come lower under strain. Dipoles come from the stress less the perfect supercell's, averaged over the defect's own symmetry. Charged formation energies have Kumagai and Oba's correction, with r²SCAN's static permittivity and its slope in the strain. Their dipoles take the band edge's own slope, in place of the program's estimated offset. A barrier is a plain difference of energies.", "known_error": "This kind missed its check against measurements. The main methods missed five measured migration volumes, all small, by 93% of their mean size on average. Only one was in a host with a gap, germanium, where r²SCAN has the right sign but over twice the size. No saddle's anisotropy was checked. A migration volume can depend on the supercell's size, mostly in oxides and Ge. In r²SCAN a larger supercell changed 13 of 77 migration volumes by over 10% and 0.5 Å³, with a median of 19% among those. Ten of them were among the 32 in oxides, and two among the five in Ge.", "definitions": "Strain and stress are positive in tension. The conventional cell's a lies along x and its b in the plane of x and y, and tensors are listed as xx, yy, zz, yz, xz and xy. The elastic dipole is minus the formation energy's slope in the strain, with the atoms' chemical potentials fixed. The relaxation volume is that energy's slope in the pressure, where 1 Å³ is 6.24 meV/GPa. It's the crystal's change of volume at a fixed number of sites. An atom's listed neighbours are only its nearest, and may leave out bonds that are over about a tenth longer. A charged defect's values depend on where its electrons go, and have the Fermi level tied to the valence band's top unless they name the conduction band. Where a strain splits either edge, dipoles and slopes take its mean. The barrier is the saddle's energy over the lowest form's, which needn't lie beside it, and leaves out the defect's formation. The migration dipole is the saddle's less the mean over the lowest form's orientations, and a positive migration volume means that pressure raises the barrier. Under biaxial strain the crystal is a film on the named plane with a free face, and under uniaxial stress a bar along the named direction with free sides, both by linear elasticity. Slopes are for the printed orientation under each equivalent plane or direction. The series takes at each sign the one that lowers the energy most, as if the defect could turn, and does so for the form and the saddle separately, so it gives the easiest copy of this hop, which needn't be enough for long-range travel. The barrier's slopes hold only while a strain splits the lowest form's orientations by less than kT.", "notes": ["This charge needn't be the stable one at a given Fermi level.", "Without strain, one such path runs only along one line, or any equivalent one, and the search found none as low that spreads further.", "All the methods share a supercell and k-point that needn't have the host's symmetry. Where an unpaired electron has nearly equal orbitals to choose from, that can pick one or turn the dipole."], "host_crystal": {"space_group": "P4_2/mnm", "a_b_c_Å": {"r²SCAN": [4.412, 4.412, 2.87], "HSE06": [4.408, 4.408, 2.861], "PBEsol": [4.428, 4.428, 2.884]}, "volume_per_atom_Å3": {"r²SCAN": 9.31, "HSE06": 9.27, "PBEsol": 9.42}, "bulk_modulus_GPa": {"r²SCAN": 241, "HSE06": 244, "PBEsol": 220}, "elastic_constants_in_r²SCAN_GPa": {"C11": 324, "C12": 181, "C13": 177, "C33": 581, "C44": 157, "C66": 259}, "band_gap_eV": {"r²SCAN": 2.5, "HSE06": 3.85, "PBEsol": 1.58}, "gap_under_pressure_meV_per_GPa": {"r²SCAN": 51.4, "HSE06": 52.8, "PBEsol": 51.4}}, "lowest_form": {"charge": 2, "net_spin_μB": 3, "structure_in_r²SCAN": {"point_group_within_0.04_Å": "m", "in_words": "One V lies between the sites, with 6 O at 1.91 to 2.09 Å, 1 Ge at 2.42 Å and 1 Ge at 2.58 Å. The host's other largest moves are O by 0.37 Å and Ge by 0.33 Å. The largest moments, in μB, are 2.25 on V, 0.11 on Ge and 0.10 on O.", "nearest_atoms_Å": ["V 0.00 0.00 0.00", "O -0.85 -1.71 0.00", "O 1.08 1.59 0.00", "O -1.19 0.87 1.41", "O -1.19 0.87 -1.41", "O 1.40 -0.80 -1.34", "O 1.40 -0.80 1.34", "Ge -2.42 0.03 0.00", "Ge 2.58 -0.04 0.00"]}, "Bader_charges_and_volumes_in_r²SCAN": "V +1.54 e and 7.8 Å³; the perfect host's Ge +2.61 e and 5.9 Å³; the perfect host's O -1.31 e and 11.0 Å³", "elastic_dipole_eV": {"r²SCAN": [21.7, 39.8, 15.2, 0.0, 0.0, 0.7], "HSE06": [23.6, 39.4, 12.1, 0.0, 0.0, 1.2], "PBEsol": [19.7, 37.5, 16.5, 0.0, 0.0, 0.5]}, "relaxation_volume_Å3": {"r²SCAN": 18.9, "HSE06": 18.8, "PBEsol": 19.5}, "relaxation_volume_with_the_Fermi_level_at_the_conduction_band_Å3": {"r²SCAN": 35.3, "HSE06": 35.7, "PBEsol": 35.9}}, "saddle": {"charge": 2, "net_spin_μB": 3, "structure_in_r²SCAN": {"point_group_within_0.04_Å": "1", "in_words": "One V lies between the sites, with 4 O at 1.86 to 2.01 Å, 1 Ge at 2.41 Å and 2 Ge at 2.63 to 2.69 Å. The host's other largest moves are Ge by 0.38 Å, O by 0.36 Å and Ge by 0.34 Å. The largest moments, in μB, are 2.05 on V, 0.22 on Ge, 0.11 on O and 0.11 on O.", "nearest_atoms_Å": ["V 0.00 0.00 0.00", "O 0.62 1.64 -0.62", "O 1.15 -1.17 0.95", "O -1.13 -1.49 -0.57", "O -1.69 0.80 0.74", "Ge 2.30 -0.10 -0.70", "Ge -0.28 2.49 0.81", "Ge -0.28 -2.52 0.88"]}, "Bader_charges_and_volumes_in_r²SCAN": "V +1.65 e and 7.9 Å³", "elastic_dipole_eV": {"r²SCAN": [30.0, 37.7, 19.3, -4.8, -0.3, -4.1], "HSE06": [30.4, 38.0, 18.4, -4.8, -0.3, -4.9], "PBEsol": [37.7, 37.0, 26.3, 0.6, 2.3, 1.1]}, "relaxation_volume_Å3": {"r²SCAN": 21.0, "HSE06": 20.9, "PBEsol": 26.0}, "relaxation_volume_with_the_Fermi_level_at_the_conduction_band_Å3": {"r²SCAN": 37.5, "HSE06": 37.9, "PBEsol": 42.5}}, "hop": {"largest_moves_between_its_ends": "V by (0.0, 0.0, 1.4) Å", "barrier_eV": {"r²SCAN": 1.37, "HSE06": 1.46, "PBEsol": 1.07}, "migration_dipole_eV": {"r²SCAN": [-0.7, 6.9, 4.1, -4.8, -0.3, -4.1], "HSE06": [-1.1, 6.5, 6.4, -4.8, -0.3, -4.9], "PBEsol": [9.1, 8.4, 9.8, 0.6, 2.3, 1.1]}, "migration_volume_Å3": {"r²SCAN": 2.2, "HSE06": 2.1, "PBEsol": 6.5}, "slopes_of_the_barrier": {"meV_per_%_of_biaxial_strain": {"(0 0 1)": {"r²SCAN": -36, "HSE06": -15, "PBEsol": -114}}, "meV_per_%_of_strain_under_uniaxial_stress": {"[1 0 0]": {"r²SCAN": 47, "HSE06": 51, "PBEsol": -34}, "[0 1 0]": {"r²SCAN": -66, "HSE06": -59, "PBEsol": -23}}}, "classical_rates_with_an_assumed_prefactor_of_1e13_per_s": {"at_400_°C": {"log10_of_hops_per_s": {"r²SCAN": 2.8, "HSE06": 2.1, "PBEsol": 5.0}, "factor_at_1_GPa_of_pressure": {"r²SCAN": 0.79, "HSE06": 0.8, "PBEsol": 0.5}, "range_of_the_methods_in_decades": 2.9}}}, "agreement_of_the_methods": "Each of the defect's volumes and slopes has 3 methods. Of the 8 that aren't close to zero, they differ on the sign of 1 (the uniaxial slope for the barrier on [1 0 0]), and their range is a median 42% of the largest size.", "series_in_r²SCAN": {"hydrostatic_pressure": {"volume_change_%": [-1.5, 0.0, 1.5], "pressure_GPa": [3.79, 0.0, -3.44], "lowest_form": {"mean_distance_from_V_to_its_6_nearest_O_Å": [2.01, 2.017, 2.024]}, "saddle": {"mean_distance_from_V_to_its_4_nearest_O_Å": [1.927, 1.93, 1.933]}, "barrier_eV": [1.418, 1.368, 1.321]}, "biaxial_strain_on_(0 0 1)": {"strain_%": [-2.0, -1.0, 0.0, 1.0, 2.0], "stress_GPa": [-8.91, -4.21, 0.0, 3.72, 6.98], "volume_change_per_unit_strain": 1.39, "lowest_form": {"mean_distance_from_V_to_its_6_nearest_O_Å": [2.003, 2.01, 2.017, 2.026, 2.035]}, "saddle": {"mean_distance_from_V_to_its_4_nearest_O_Å": [1.917, 1.923, 1.93, 1.938, 1.949]}, "barrier_eV": [1.477, 1.414, 1.368, 1.343, 1.34]}, "uniaxial_stress_along_[1 0 0]_unless_another_is_named": {"strain_%": [-1.0, 0.0, 1.0], "stress_GPa": [-2.09, 0.0, 2.06], "volume_change_per_unit_strain": 0.37, "lowest_form": {"direction": ["[1 0 0]", null, "[0 1 0]"], "mean_distance_from_V_to_its_6_nearest_O_Å": [2.012, 2.017, 2.016]}, "saddle": {"direction": ["[1 0 0]", null, "[0 1 0]"], "mean_distance_from_V_to_its_4_nearest_O_Å": [1.926, 1.93, 1.93]}, "barrier_eV": [1.458, 1.368, 1.436]}}, "run_times": ["r²SCAN relaxation and search for lower states of the perfect supercell, in the DFT code (144 atoms): 155 s on 8 vCPUs (Intel Xeon).", "r²SCAN relaxation and search for lower states, in the DFT code (145 atoms): 393 s on 8 vCPUs (AMD EPYC 9755).", "r²SCAN relaxations and searches for lower states under strain of the perfect supercell, in the DFT code, 4 runs (144 atoms): 183 to 333 s each on 8 vCPUs (AMD EPYC).", "r²SCAN relaxations and searches for lower states under strain, in the DFT code (145 atoms): 2,544 s on 8 vCPUs (Intel Xeon 6975P-C).", "r²SCAN saddle search and search for lower states, in the DFT code (145 atoms): 3,159 s on 8 vCPUs (AMD EPYC 9755).", "r²SCAN saddle searches and searches for lower states under strain, in the DFT code (145 atoms): 4,776 s on 8 vCPUs (AMD EPYC 9755).", "HSE06 relaxation and search for lower states of the perfect supercell, in the DFT code (144 atoms): 21 s on one H200.", "HSE06 relaxation and search for lower states, in the DFT code (145 atoms): 59 s on one H100.", "HSE06 saddle search and search for lower states, in the DFT code (145 atoms): 52 s on one H100.", "PBEsol relaxation and search for lower states of the perfect supercell, in the DFT code (144 atoms): 51 s on 8 vCPUs (AMD EPYC).", "PBEsol relaxation and search for lower states, in the DFT code (145 atoms): 225 s on 8 vCPUs (AMD EPYC 9755).", "PBEsol saddle search and search for lower states, in the DFT code (145 atoms): 1,348 s on 8 vCPUs (AMD EPYC 9755)."]}